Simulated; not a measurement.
{"formula": "W2MoTe4Se2", "space_group": "P3m1", "property": "infrared spectrum", "method": {"name": "r²SCAN+rVV10, from the harmonic vibrations at Γ and the Born charges, with the response to a field in r²SCAN", "program": "dft", "known_error": "In our tests of r²SCAN on 200 measured infrared and Raman lines of 41 crystals, half of the frequencies were within 1.6% and nine in ten within 7%, soft ones worst, but no intensity was compared with a measurement."}, "notes": ["By symmetry, the optical modes are 8A1 + 8E, seen in both Raman and infrared spectra.", "Only a few kinds of bond are examined in naming a mode's motion, so it may also stretch others.", "The lines are at their harmonic, transverse frequencies. Stability away from Γ wasn't calculated. Intensities are areas, averaged over directions and for a mole of the formula as it's written. A relative one has the largest as 100. Brackets give the direction of the field that is absorbed. Only the main shares of the kinetic energy are given.", "The remaining notes are on the crystal's structure and ground state.", "The ground state's two gaps alone don't show whether spin–orbit coupling has inverted the bands.", "With spin–orbit coupling a gap in r²SCAN+rVV10 is usually too narrow, unless the bands are inverted, so it needn't be nearer the real one than the gap without."], "caution": "Some of these results are doubtful; see the notes after them.", "values": {"infrared_active_lines": 16, "strongest_line_cm-1": 242, "its_intensity_km_per_mol": 286, "total_intensity_km_per_mol": 452, "highest_polar_longitudinal_frequency_cm-1": 296, "lines": [{"frequency_cm-1": 6, "symmetry": "E (⊥ c)", "relative_intensity": 0, "raman_active": true, "kinetic_energy": "Te 34%, W 29%, Se 25%"}, {"frequency_cm-1": 19, "symmetry": "E (⊥ c)", "relative_intensity": 0, "raman_active": true, "kinetic_energy": "Te 52%, W 34%"}, {"frequency_cm-1": 28, "symmetry": "A1 (∥ c)", "relative_intensity": 0, "raman_active": true, "kinetic_energy": "Te 47%, W 20%, Mo 17%"}, {"frequency_cm-1": 30, "symmetry": "A1 (∥ c)", "relative_intensity": 0, "raman_active": true, "kinetic_energy": "W 44%, Te 39%, Se 16%"}, {"frequency_cm-1": 120, "symmetry": "E (⊥ c)", "relative_intensity": 0, "raman_active": true, "kinetic_energy": "Te 100%"}, {"frequency_cm-1": 125, "symmetry": "E (⊥ c)", "relative_intensity": 0, "raman_active": true, "kinetic_energy": "Te 100%"}, {"frequency_cm-1": 166, "symmetry": "E (⊥ c)", "relative_intensity": 0, "raman_active": true, "kinetic_energy": "Se 100%", "motion": "stretches W–Se"}, {"frequency_cm-1": 176, "symmetry": "A1 (∥ c)", "relative_intensity": 0, "raman_active": true, "kinetic_energy": "Te 100%", "motion": "stretches Mo–Te"}, {"frequency_cm-1": 183, "symmetry": "A1 (∥ c)", "relative_intensity": 0, "raman_active": true, "kinetic_energy": "Te 100%"}, {"frequency_cm-1": 202, "symmetry": "E (⊥ c)", "relative_intensity": 43, "raman_active": true, "kinetic_energy": "W 58%, Te 42%"}, {"frequency_cm-1": 233, "symmetry": "E (⊥ c)", "relative_intensity": 7, "raman_active": true, "kinetic_energy": "Se 54%, W 46%", "motion": "stretches W–Se"}, {"frequency_cm-1": 242, "symmetry": "E (⊥ c)", "relative_intensity": 100, "raman_active": true, "kinetic_energy": "Mo 73%, Te 27%", "motion": "stretches Mo–Te"}, {"frequency_cm-1": 248, "symmetry": "A1 (∥ c)", "relative_intensity": 0, "raman_active": true, "kinetic_energy": "Se 90%", "motion": "stretches W–Se"}, {"frequency_cm-1": 250, "symmetry": "A1 (∥ c)", "relative_intensity": 2, "raman_active": true, "kinetic_energy": "W 52%, Te 38%"}, {"frequency_cm-1": 292, "symmetry": "A1 (∥ c)", "relative_intensity": 3, "raman_active": true, "kinetic_energy": "Se 53%, W 45%", "motion": "stretches W–Se"}, {"frequency_cm-1": 296, "symmetry": "A1 (∥ c)", "relative_intensity": 3, "raman_active": true, "kinetic_energy": "Mo 71%, Te 27%", "motion": "stretches Mo–Te"}]}, "structure": {"cell": {"a": 3.451, "c": 21.481}, "sites": [["W", "1a", 0, 0, 0], ["W", "1b", "1/3", "2/3", 0.3173], ["Mo", "1a", 0, 0, 0.652], ["Te", "1a", 0, 0, 0.2319], ["Te", "1a", 0, 0, 0.4027], ["Te", "1b", "1/3", "2/3", 0.5668], ["Te", "1b", "1/3", "2/3", 0.7371], ["Se", "1b", "1/3", "2/3", 0.0752], ["Se", "1b", "1/3", "2/3", 0.9248]], "relaxed_in": "r²SCAN+rVV10", "starting_structure": "a calculated one from the Alexandria database"}, "ground_state": {"method": "r²SCAN+rVV10", "program": "dft", "energy_above_hull_meV_per_atom": 51, "magnetic_order": "none"}, "notes_on_the_results": {"notes": ["The Born charges, as means over directions and each element's atoms, are −1.43 for W, −2.43 for Mo, 1.11 for Te and 0.43 for Se. A line's dipole needn't follow from the mean Born charges, since their principal values run from −2.61 to −0.66 for W, from −3.19 to −0.91 for Mo and from 0.40 to 1.60 for Te.", "The lowest vibration at Γ, at 6 cm⁻¹, is too near zero to tell whether the crystal would distort.", "In this method a strain lowers the structure's energy, so it is mechanically unstable, and these values are for it undistorted.", "Spin–orbit coupling may invert the bands, and these values, which leave it out, could then be far off.", "The remaining notes are on the crystal's structure and ground state.", "In r²SCAN+rVV10, a gap as narrow as this crystal's is often half the real one, or less."]}, "run_times": {"this_property": ["r²SCAN+rVV10 finite-difference Γ-point phonons with their ground state (9 atoms, 225 k-points): 3.6 min on 16 vCPUs (Intel Xeon).", "r²SCAN DFPT permittivity and Born charges with their ground state (9 atoms, 225 k-points, further k-points of its own for the field's response): 63 s on 16 vCPUs (AMD EPYC).", "Together these used 75 vCPU-minutes."]}}